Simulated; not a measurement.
{"formula": "Li3TaO4", "space_group": "Pmn2_1", "property": "surface energy and band edges", "of": {"face": "(0 1 0)", "termination": "2 Li, with 2 O at 0.09 Å beneath it as cut"}, "method": {"name": "r²SCAN on a slab, with HSE06 for the band edges that are marked so", "program": "dft", "known_error": "In our tests on ten faces, ionisation energies were on average 0.4 eV off in HSE06 and 0.8 in r²SCAN, and up to 1.1 and 1.7 too low (MgO), and seven faces' affinities 0.3 and 0.4 eV off on average, and up to 0.9 and 1.2; the surface energy is untested."}, "notes": ["The band edges are the crystal's own, and leave out the face's states in the gap.", "The cut breaks 12.6 Li–O (1.95 Å) bonds per nm², for the two new faces together.", "The slab is bare and stoichiometric. A learned potential (PET-OMat) chose its cut and starting positions, from which r²SCAN relaxed it, with its middle held. A reconstruction may have been missed.", "The values leave out spin–orbit coupling.", "The remaining notes are on the crystal's structure and ground state.", "In a wide-gap oxide of Ti, V, Nb, Ta, Mo or W, the gap in r²SCAN is typically 0 to 15% below the measured edge of absorption, by our tests."], "caution": "Some of these results are doubtful; see the notes after them.", "values": {"surface_energy_J_per_m2": 0.52, "ionisation_energy_eV": 6.76, "electron_affinity_eV": 0.72, "ionisation_energy_hse06_eV": 7.55, "electron_affinity_hse06_eV": 0.52, "gap_at_face_eV": 5.7, "filled_surface_states_above_valence_top_eV": 0.17, "empty_surface_states_below_conduction_bottom_eV": 0.17, "tensile_surface_stress_averaged_over_directions_N_per_m": -0.2, "outer_atoms_move_out_from_slab_middle_A": {"Li": -0.15}}, "structure": {"cell": {"a": 6.51, "b": 5.605, "c": 4.895}, "sites": [["Li", "2a", 0, 0.187, 0], ["Li", "4b", 0.2456, 0.3397, 0.4984], ["Ta", "2a", 0, 0.8366, 0.5053], ["O", "2a", 0, 0.1542, 0.3977], ["O", "2a", 0, 0.8344, 0.8848], ["O", "4b", 0.2355, 0.6758, 0.3968]], "relaxed_in": "r²SCAN", "starting_structure": "a calculated one from the Alexandria database", "slab": {"atoms": 48, "thickness_A": 16.8, "surface_cell": {"a": 4.9, "b": 6.51, "gamma": 90.0}}}, "ground_state": {"method": "r²SCAN", "program": "dft", "energy_above_hull_meV_per_atom": 42, "magnetic_order": "none"}, "notes_on_the_results": {"notes": ["The lowest of the face's empty states lies only 0.89 eV under the vacuum level, and so may reach well outside the face.", "The gap is wider than any in our tests, so the band edges may be off by more than in those.", "The remaining notes are on the crystal's structure and ground state.", "The crystal lies 42 meV per atom above another structure of this formula, a measured one (COD 2202041) in space group C2/c."]}, "run_times": {"this_property": ["The learned potential PET-OMat, first guess at the structure, which DFT may not use (16 atoms): 14 s on 4 vCPUs (AMD EPYC).", "The learned potential PET-OMat, screening and relaxations of candidate slabs, 3 runs (at most 128 atoms): from 85 s (1 face) to 5.3 min (13 faces) on 16 vCPUs (Intel Xeon), summing to 8.7 min.", "r²SCAN relaxation in a fixed cell, 6 runs (cell with vacuum): from 10 s (32 atoms, 12 k-points, 5 steps) to 59 s (112 atoms, 4 k-points, 5 steps) on 16 vCPUs, summing to 2.8 min.", "r²SCAN single point, 6 runs: from 7 s (16 atoms, 75 k-points) to 22 s (32 atoms, 20 k-points, cell with vacuum) on 4 vCPUs (AMD EPYC), summing to 75 s.", "r²SCAN single point, 6 runs (cell with vacuum): from 13 s (48 atoms, 15 k-points) to 76 s (176 atoms, 5 k-points) on 16 vCPUs, summing to 2.9 min.", "r²SCAN single point with band energies, 3 runs (cell with vacuum): from 19 s (48 atoms, 20 k-points, bands at 22 k-points) to 2.6 min (176 atoms, 5 k-points, bands at 13 k-points) on 16 vCPUs (AMD EPYC), summing to 4.2 min.", "r²SCAN single point with band energies, 2 runs (16 atoms, bands at 1 k-point): 7 s (36 k-points) and 8 s (54 k-points) on 4 vCPUs (AMD EPYC).", "HSE06 single point with band energies (16 atoms, 36 k-points, bands at 3 k-points): 15 s on 16 vCPUs (AMD EPYC).", "HSE06 single point, 3 runs (cell with vacuum): from 22 s (32 atoms, 6 k-points) to 2.5 min (112 atoms, 3 k-points) on 16 vCPUs (AMD EPYC), summing to 3.7 min.", "Together these used 6.1 vCPU-hours.", "These runs were for 3 cuts of its faces together."]}}